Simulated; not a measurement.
{"molecule": "GaMe3(NHMe2)", "what": "The cross section and rate for the ionisation of (dimethylamine)trimethylgallium by electrons, with its polarisability, in the gas", "formula": "C5H16GaN", "ligands": {"Me": "methyl", "NHMe2": "dimethylamine"}, "about": "Each species is calculated as one molecule in vacuum, in its lowest form found. Molecules are chosen to fill series, and some have never been made.", "series": ["The ions of MMe3(NHMe2), in the gas", "The ions of Ga(NHMe2)X3, in the gas", "The ions of GaMe3L (L neutral), in the gas"], "method": {"structure": "The lowest form found of the neutral, a singlet, from starts that the learned potential OrbMol-v2 proposed. It was relaxed in ωB97X-D3(BJ), in PySCF.", "cross_section": "The binary-encounter-Bethe (BEB) model of Kim and Rudd (Phys. Rev. A 50, 3954), a formula with no fitted constant, on the binding and kinetic energies of Hartree–Fock orbitals from PySCF 2.15.1. Those are in def2-TZVP. The level with the largest share (100%) of the orbital that ωB97X-D3(BJ)'s ion lacks is moved to ωB97M-V's vertical ionisation energy, as is any that lies above that, and the others keep Hartree–Fock's energies, which are often too deep. The rates depend strongly on those levels, so they're rougher than the peak. It's the total over all the ions that a collision gives, but leaves out excitation followed by autoionisation. Orbitals of like energies are listed together. Atoms beyond Ne have that basis uncontracted, and SBKJC core potentials, after Huo and Kim (Chem. Phys. Lett. 319, 576). Ionisation from those cores is left out.", "on_G₀W₀'s_levels": "The same sum, on ωB97X-D3(BJ)'s orbitals in that basis, with their binding energies from PySCF's G₀W₀ (density-fitted, by analytic continuation), and with no level moved. Each estimates a band of the photoelectron spectrum, without spin–orbit coupling, though beyond about 20 eV a real band often breaks up into satellites. Levels that DFT puts deeper than 40 eV only keep DFT's energies, and are marked so. A level's make-up is Löwdin's, in the free atoms' orbitals.", "dipole_and_polarisability": "ωB97M-V without its VV10 term, in PySCF, with all electrons in x2c-TZVPPall and diffuse functions. The polarisability is the electronic part alone, from the dipole in small static fields."}, "checks_against_measurements": ["On 13 measured peak cross sections of main-group molecules (etchants, CO2 and halides of Si, Ga, Ge and Sn), BEB on Hartree–Fock's levels is off by a mean of 1.54 Å² (20.6%), and it misses the limits that were set beforehand (20% in values, 50% in their differences, and 85% of those with the right sign). Its mean signed error is -9.8%, and its largest is 3.71 Å². Its differences between related molecules are 38% off, and 10 of the 11 that are clearly not zero have the right sign. On those 13, BEB on G₀W₀'s levels is off by 22.7%, and misses the limits too. On 7 more (alcohols, oxides of nitrogen and C2H2), which are too few to judge, the two are off by 12.5% and 20.6%, or 16.1% and 19.5% with a rough value for SiMe4.", "The rates, and the cross sections away from the peak, aren't checked.", "On 240 measured photoelectron bands up to 20 eV, of 50 small closed-shell molecules with no metal (matched in order), G₀W₀ is off by a mean of 0.24 eV (1.6%) and at most 1.0 eV, which passes the limit of 3% that was set beforehand. On 58 measured first bands of closed shells, many with heavy atoms, G₀W₀ is off by a mean of 0.15 eV (1.3%) and at most 0.5 eV, which passes the limit of 3% that was set beforehand. Radicals' aren't checked.", "On 16 measured polarisabilities (of hydrides, halides, three metallocenes and OsO4), ωB97M-V is off by a mean of 0.31 Å³ (3.6%), which passes the limit of 6% that was set beforehand, as do its trends. It had no case like this one, so this counts as unchecked."], "vertical_ionisation_energy_eV": {"ωB97M-V": 8.75, "PBE0-D3(BJ)": 8.49, "r²SCAN-D4": 8.34, "B2GP-PLYP-D3(BJ)": 8.67, "CCSD(T)": 8.82}, "Hartree–Fock_orbitals_[binding_eV,kinetic_eV,electrons]": [[9.6, 34.8, 4, "moved to the ionisation energy"], [11.5, 43.1, 2], [13.6, 26.4, 6], [14.0, 25.6, 6], [14.3, 26.0, 2], [15.0, 32.2, 4], [15.7, 27.3, 2], [17.2, 35.2, 2], [18.2, 29.1, 2], [19.3, 32.4, 2], [23.8, 38.4, 4], [24.3, 38.2, 2], [24.5, 33.9, 2], [26.7, 37.7, 2], [30.0, 346.5, 10], [34.2, 49.0, 2], [121.1, 166.7, 6], [177.1, 88.6, 2], [305.1, 435.9, 10], [424.8, 601.9, 2]], "BEB_cross_section_Å²": {"10 eV": 0.435, "12 eV": 1.17, "15 eV": 2.83, "20 eV": 7.28, "30 eV": 13.7, "50 eV": 19.2, "70 eV": 20.4, "100 eV": 19.9, "200 eV": 15.9, "500 eV": 9.46, "1000 eV": 5.81}, "its_peak": {"eV": 74, "Å²": 20.4}, "BEB_rate_coefficient_for_Maxwellian_electrons_m³_per_s": {"kT = 2 eV": {"value": 6.3e-16, "with_the_methods'_highest_and_lowest_ionisation_energies": [6.1e-16, 7.9e-16]}, "kT = 3 eV": {"value": 4.5e-15, "with_the_methods'_highest_and_lowest_ionisation_energies": [4.4e-15, 5.1e-15]}, "kT = 5 eV": {"value": 2.7e-14, "with_the_methods'_highest_and_lowest_ionisation_energies": [2.7e-14, 2.9e-14]}, "kT = 10 eV": {"value": 1.4e-13, "with_the_methods'_highest_and_lowest_ionisation_energies": [1.4e-13, 1.5e-13]}}, "on_G₀W₀'s_levels": {"G₀W₀_levels_[binding_eV,kinetic_eV,electrons,make-up]": [[9.0, 37.4, 4, "72% C 2p"], [10.5, 47.0, 2, "45% N 2p, 26% C 2p"], [12.9, 27.4, 6, "58% C 2p, 39% H 1s"], [13.2, 26.4, 8, "56% C 2p, 33% H 1s"], [14.2, 32.4, 4, "50% C 2p, 34% H 1s"], [14.9, 27.9, 2, "60% C 2p, 37% H 1s"], [16.1, 36.8, 2, "46% C 2p, 31% N 2p"], [16.8, 29.6, 2, "46% C 2p, 24% N 2p"], [17.8, 33.9, 2, "35% N 2p, 34% C 2p"], [20.9, 53.1, 4, "46% C 2s, 38% H 1s"], [21.4, 48.9, 2, "43% C 2s, 37% H 1s"], [21.9, 38.3, 2, "35% H 1s, 32% C 2s"], [23.9, 290.8, 4, "80% Ga 3d"], [24.0, 139.2, 2, "32% Ga 3d, 32% C 2s"], [24.1, 337.5, 6, "96% Ga 3d"], [29.5, 48.4, 2, "47% N 2s"], [103.3, 165.6, 6, "100% Ga 3p", "DFT's"], [154.2, 87.9, 2, "99% Ga 3s", "DFT's"], [279.2, 435.5, 10, "99% C 1s", "DFT's"], [393.6, 601.4, 2, "100% N 1s", "DFT's"]], "BEB_cross_section_Å²": {"10 eV": 0.319, "12 eV": 1.1, "15 eV": 3.32, "20 eV": 8.27, "30 eV": 15.4, "50 eV": 21.0, "70 eV": 22.1, "100 eV": 21.5, "200 eV": 17.2, "500 eV": 10.3, "1000 eV": 6.34}, "its_peak": {"eV": 73, "Å²": 22.1}, "BEB_rate_coefficient_for_Maxwellian_electrons_m³_per_s": {"kT = 2 eV": 6.3e-16, "kT = 3 eV": 4.8e-15, "kT = 5 eV": 3e-14, "kT = 10 eV": 1.6e-13}, "agreement": "Its first level, at 8.96 eV, is 2% above ωB97M-V's vertical ionisation energy without its spin–orbit shift. Its peak is 8% above that on Hartree–Fock's levels, and its rate at kT = 3 eV is 7% above theirs."}, "in_ωB97M-V": {"dipole_moment_D": 4.3, "mean_polarisability_Å³": 15.6}, "atoms_in_ωB97X-D3(BJ)_Å": "Ga 0.000 0.000 0.000; C -0.230 0.066 1.981; H 0.731 -0.148 2.479; H -0.566 1.051 2.345; H -0.946 -0.692 2.346; C 0.593 1.665 -0.920; H -0.009 2.547 -0.646; H 1.633 1.894 -0.630; H 0.585 1.575 -2.019; C 0.600 -1.746 -0.759; H 1.584 -2.021 -0.343; H 0.711 -1.726 -1.856; H -0.087 -2.573 -0.504; C -2.849 1.028 -0.010; N -2.075 -0.076 -0.593; C -2.205 -0.145 -2.055; H -2.758 0.998 1.084; H -3.915 0.978 -0.293; H -2.430 1.979 -0.365; H -2.396 -0.953 -0.192; H -1.634 -1.004 -2.430; H -1.777 0.770 -2.490; H -3.258 -0.234 -2.372", "run_times": ["ωB97X-D3(BJ) relaxations of a neutral species, with its vibrations, and its single points in four functionals and with spin–orbit coupling, and its ions at that structure, its Hartree–Fock orbitals and its dipole in small fields, in PySCF (23 atoms): 1,201 s on 8 vCPUs (Intel Xeon).", "ωB97X-D3(BJ) single points of a neutral and its cation, with the neutral's Hartree–Fock orbitals and G0W0 levels, in PySCF (23 atoms): 194 s on 8 vCPUs (AMD EPYC)."]}